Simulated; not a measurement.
{"formula": "Ca4P6O19", "space_group": "P-1", "property": "point defect", "of": {"defect": "F on O's site", "site": ["O", "2i", 0.1792, 0.9681, 0.4417]}, "method": {"name": "r²SCAN supercell at one k-point, searched from several starting structures in PBEsol, corrected for its size, and set against HSE06's band edges", "program": "VASP 6.6.1, with our DFT code for the band edges and the permittivity, and pydefect 0.10.1 for the correction"}, "notes": ["Charges from +1 to −1 were calculated, in a supercell of 116 atoms whose images lie 11.3 Å apart. There, at one mean-value k-point, away from Γ, VASP relaxed 13 defect structures with PBEsol, and then, with r²SCAN, the best at each charge that the defect held. A relaxation stops, often at its first step in the second functional, once it is predicted to gain under 4 meV more in the first or 8 meV in the second, and that gain is counted. One that runs out of steps may have up to 50 meV left. The size correction (after Kumagai and Oba) uses a static permittivity of 6.1 to 10.7 by axis. Of three sites it is on the one that is lowest at a charge of +1, by 0.21 and 1.85 eV in PBEsol. Its other charges were started only there, and on another site its levels may differ. Of the 19 sites that O has, only three were calculated.", "The remaining notes are on the crystal's structure and ground state.", "The gap in r²SCAN is typically 20 to 30% too narrow, by our tests."], "caution": "Some of these results are doubtful; see the notes after them.", "structure": {"cell": {"a": 6.872, "b": 9.173, "c": 12.82, "alpha": 109.59, "beta": 99.91, "gamma": 91.63}, "sites": [["Ca", "2i", 0.0264, 0.1837, 0.1478], ["Ca", "2i", 0.0986, 0.6484, 0.3338], ["Ca", "2i", 0.1878, 0.0094, 0.6348], ["Ca", "2i", 0.3537, 0.8716, 0.1223], ["P", "2i", 0.125, 0.1875, 0.88], ["P", "2i", 0.2049, 0.6307, 0.6212], ["P", "2i", 0.2728, 0.0526, 0.3754], ["P", "2i", 0.2857, 0.4621, 0.0923], ["P", "2i", 0.3733, 0.3314, 0.5833], ["P", "2i", 0.465, 0.759, 0.8496], ["O", "2i", 0.0023, 0.1172, 0.9436], ["O", "2i", 0.0061, 0.7753, 0.2126], ["O", "2i", 0.0496, 0.5941, 0.6795], ["O", "2i", 0.1113, 0.0958, 0.2973], ["O", "2i", 0.1286, 0.4324, 0.1523], ["O", "2i", 0.1601, 0.7245, 0.5462], ["O", "2i", 0.1792, 0.9681, 0.4417], ["O", "2i", 0.2197, 0.2677, 0.6307], ["O", "2i", 0.2404, 0.35, 0.9652], ["O", "2i", 0.2891, 0.0892, 0.8369], ["O", "2i", 0.2887, 0.477, 0.5504], ["O", "2i", 0.3066, 0.8138, 0.9163], ["O", "2i", 0.3355, 0.6204, 0.0943], ["O", "2i", 0.3502, 0.1336, 0.1202], ["O", "2i", 0.3892, 0.2156, 0.4635], ["O", "2i", 0.3902, 0.7255, 0.7181], ["O", "2i", 0.4241, 0.6185, 0.3492], ["O", "2i", 0.4378, 0.9725, 0.3201], ["O", "2i", 0.4901, 0.4047, 0.1422]], "relaxed_in": "r²SCAN", "starting_structure": "a calculated one from the Materials Project"}, "values": {"host_band_gap_eV": 7.43, "stable_charges": [1, -1], "transition_levels": [{"charges": "+1/-1", "above_valence_band_eV": 4.49, "below_conduction_band_eV": 2.95}], "formation_energy_with_fermi_level_at_valence_band_top_eV": {"+1": -2.62, "0": 2.42, "-1": 6.35}, "formation_energy_with_fermi_level_in_mid_gap_eV": 1.09, "growth_for_these_energies": {"favours_the_defect": "most", "chemical_potentials_from_elements_at_0_K_eV": {"F": -3.69, "O": -3.19}, "in_equilibrium_with": ["elemental P", "solid Ca₂P₂O₇", "solid CaP₂O₆", "solid CaF₂ from the Materials Project"]}}, "ground_state": {"method": "r²SCAN", "program": "our DFT code", "energy_above_hull_meV_per_atom": 1, "magnetic_order": "none"}, "notes_on_the_results": {"notes": ["Aligned by the mean electrostatic potential, HSE06's valence-band top lies 0.83 eV below r²SCAN's, and its conduction-band bottom 0.35 eV above r²SCAN's, whose gap is 6.26 eV with the supercell's settings. Unless it is said below, a deep level stays put while those edges move, so its depth changes by that edge's shift.", "The level (+1/−1) takes more than one electron at once (negative U), and there the charge 0 lies 0.56 eV higher.", "At a charge of +1, it has 1 P at 1.61 Å, where O had 1 P at 1.53 Å, and lies 0.3 Å off the site. At a charge of −1, it has 3 Ca at 2.21 to 2.25 Å and 2 O at 2.61 Å, where O had 1 P at 1.53 Å, 1 Ca at 2.37 Å and 1 O at 2.56 Å (of which 1 P is now 3.26 Å away), and lies 0.6 Å off the site, and one P atom has moved 1.2 Å away from the defect's site.", "F₂ and O₂ are taken as no richer than at 1000 K and 1 bar, and all else is at 0 K. With the Fermi level less than 2.62 eV above the valence-band top, or less than 1.09 eV below the conduction-band bottom, its energy is below zero, so it would form until it had pushed the Fermi level back.", "Only the nearest neighbours are listed, so longer bonds may be left out. HSE06 often makes so wide a gap too narrow, by a few tenths of an eV or, in the widest, by over 2 eV, so levels may lie further from one edge or both than is given, and one just inside the true gap may be missed. The edges' error also passes into the formation energies of charged states, and of those with a shallow or localised carrier."], "on_the_method": {"known_error": "Twenty donors' levels were 0.15 eV from measured ones on average, but the seven deeper than 0.1 eV were 0.4 off and the worst 1.4; formation energies were 0.5 eV off for Schottky and Frenkel pairs, nearly all in halides, and a like calculation of neutral oxygen vacancies was 0.8 eV off."}}, "run_times": {"this_property": ["Our DFT code, r²SCAN single point (58 atoms, 18 k-points): 13 s on 16 vCPUs (AMD EPYC).", "Our DFT code, HSE06 single point with band energies (58 atoms, 12 k-points, bands at 1 k-point): 4.4 min on 32 vCPUs (AMD EPYC).", "Our DFT code, r²SCAN single point with band energies (58 atoms, 36 k-points, bands at 4 k-points): 26 s on 16 vCPUs (AMD EPYC).", "Our DFT code, r²SCAN DFPT Γ-point phonons, permittivity and Born charges with their ground state (58 atoms, 18 k-points, further k-points of its own for the field's response): 5.6 min on 16 vCPUs (AMD EPYC).", "pydefect, finite-size charge corrections, 12 runs: 2 to 3 s each on 4 vCPUs (AMD EPYC), summing to 30 s.", "Its runs, timed or not, include those on the perfect crystal, and any on an element, but not those behind its hull of competing phases."]}}